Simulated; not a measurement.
{"material": "amorphous SiO₂/largely crystalline HfO₂ with an oxide layer of 75% Ta and 25% V", "family": "dipole layers between amorphous silica and largely crystalline hafnia", "design": {"dopant": "Ta", "codopant": "V", "share": 25}, "added_cations_1e14_per_cm2": {"Ta": 5.44, "V": 1.81}, "method": "Learned potentials made this structure. NEP89 quenched the two films, and PET-MAD relaxed them, and then, with every mass set to 25 u, melted the middle of the stack at 5000 K, held it at 3200 K for 4.5 ps, cooled it to 1400 K in 9 ps and then to 100 K, and relaxed it. r²SCAN at 500 eV (PAW, Γ point, dipole correction) then relaxed it for up to 12 steps, towards 0.12 eV/Å. Atoms tagged 0 stayed where the potentials put them, and those tagged 2 moved as one body. The undoped stacks' and crystalline oxides' values were calculated beforehand in the DFT code, with the same PAW files. A threshold shift is the vacuum step of a blank, which is the same stack with a layer of HfO₂, less this stack's.", "check_against_measurements": "This method missed its check: for six elements, differences between mean shifts were 0.32 V off, where 0.25 was allowed and predicting no change gives 0.44. That supports a large change's direction, and not its size. The other quantities are unchecked. No measured shift was compared for V.", "limits": "There is no silicon channel, gate metal or fixed charge, and the layer was put at the interface by hand. The potentials have no explicit long-range electrostatics. PET-MAD's energies favour large dipoles more than r²SCAN's do, so it probably exaggerates differences between layers. The slab's free faces can set its gap. The melt's height is fixed by an assumed volume for each oxide, which the added thickness mostly repeats.", "note": "This is one small glass. Its step scatters from glass to glass by 0.6 to 1.2 V, depending on the layer, so only the mean of many is a prediction. A state's shares are as the DFT code divides it among the atoms, and another division would give other shares.", "zero_of_the_shifts": "The blank only adds HfO₂ to HfO₂, which should shift nothing, yet its vacuum step lies 0.26 ± 0.05 V from that of the stack with no layer, for an unknown cause. So the zero of these shifts is unsure by about that much, and those from the blank were mostly more negative than the measured ones. This layer's mean shift is negative from the blank and positive from the stack with no layer, so the calculation doesn't show which way it moves a threshold.", "threshold_shift_of_all_cells_V": {"mean": -0.199, "standard_error": 0.051, "cells": 126, "mean_from_the_stack_with_no_layer": 0.058}, "r2SCAN": {"vacuum_step_hafnia_less_silica_eV": -0.865, "slab_gap_eV": 2.053, "highest_filled_state_shares": {"O": 0.95, "Si": 0.0, "Hf": 0.05, "Ta": 0.0, "V": 0.0}, "lowest_empty_state_shares": {"O": 0.28, "Si": 0.01, "Hf": 0.0, "Ta": 0.02, "V": 0.69}, "threshold_shift_V": -1.031, "largest_force_left_eV_per_angstrom": 0.085, "dopants": {"Ta": {"effective_coordination_number": 5.43, "oxygen_bond_angstrom": 1.959, "share_of_its_oxygens_on_Si": 0.26, "share_of_its_oxygens_on_Hf": 0.71}, "V": {"effective_coordination_number": 3.87, "oxygen_bond_angstrom": 1.718, "share_of_its_oxygens_on_Si": 0.5, "share_of_its_oxygens_on_Hf": 0.25}}, "Si_O_Si_bridges": 42, "oxygens_on_one_Si": 12, "O_O_bonds": 0}, "structure_from_the_learned_potentials": {"cell_angstrom": [10.5, 10.5, 30.0], "elements": "O O O O Si Si O Si Si Si Si O O Si O O O O Si O O O Si O O O Si Si O Si Si Si Si O O O O Si O O O Si O Si O O O O Si O O O O O O Si Si O Si O O O O O Si O O O O Si O O Hf O O O O O O O O O O O O O O Hf O Hf O Hf O O Hf O O O O O Hf Hf O Hf O O O O O Hf O Hf Hf Hf O Hf O Hf O Hf O O O O O O Hf Hf Hf O Hf O O O Hf Hf Hf O O O O Hf Hf O O Ta O O O Ta O Ta O Ta O V O O O O O O Ta Ta O O O O O O V O", "tags": "1110011010111111010010010010010001010111011110111000001101001110101001011121111211222112221122121211212122222221122212121212111222121121211211121111111111111111111111111111", "positions_angstrom": [[1.344, 4.53, 11.403], [6.276, 7.949, 20.007], [10.362, 6.121, 13.176], [1.158, 9.436, 7.366], [10.282, 9.322, 8.172], [6.427, 6.022, 12.516], [2.929, 1.936, 13.987], [3.871, 9.848, 6.68], [10.28, 6.967, 14.569], [7.702, 5.45, 6.631], [3.558, 0.346, 9.563], [4.107, 6.993, 10.776], [0.765, 6.638, 10.545], [5.896, 8.736, 13.313], [5.062, 1.153, 15.309], [7.035, 4.027, 16.129], [6.388, 6.367, 6.432], [0.512, 10.368, 12.306], [8.786, 3.986, 9.024], [4.925, 8.612, 6.51], [10.285, 4.531, 9.171], [4.45, 1.598, 9.001], [5.206, 7.167, 7.193], [9.832, 1.455, 10.706], [5.641, 7.363, 8.758], [8.546, 9.056, 5.592], [3.836, 7.007, 12.378], [4.771, 2.083, 7.488], [7.656, 3.997, 5.897], [1.07, 5.142, 9.869], [1.164, 9.407, 5.754], [3.706, 4.853, 8.088], [9.131, 0.048, 5.995], [4.825, 4.904, 9.258], [3.899, 6.18, 7.152], [8.229, 3.53, 10.445], [9.299, 10.493, 7.624], [8.432, 2.133, 11.249], [4.816, 3.638, 14.603], [4.842, 5.856, 12.934], [9.624, 7.906, 7.711], [0.499, 0.292, 10.716], [2.32, 6.704, 12.769], [5.759, 0.717, 11.661], [4.566, 10.482, 10.802], [0.422, 7.996, 5.346], [2.037, 0.642, 10.17], [6.542, 5.852, 10.912], [5.322, 6.291, 9.929], [3.931, 3.467, 7.256], [6.352, 2.299, 7.356], [4.395, 0.877, 6.445], [0.125, 0.099, 5.288], [2.744, 9.601, 5.495], [5.174, 1.873, 12.638], [9.267, 2.812, 14.21], [9.46, 7.758, 6.076], [6.366, 10.066, 12.596], [7.792, 2.586, 6.702], [8.871, 6.288, 5.855], [7.117, 5.021, 13.568], [7.084, 1.279, 10.896], [6.864, 7.551, 12.778], [8.246, 1.367, 5.713], [4.531, 2.101, 14.111], [8.867, 2.793, 7.913], [8.46, 2.506, 12.829], [2.251, 5.004, 8.787], [7.91, 5.144, 8.237], [1.038, 6.021, 12.06], [3.472, 9.816, 8.268], [10.495, 9.571, 9.757], [1.926, 9.394, 19.24], [0.441, 8.412, 14.11], [1.592, 9.399, 24.709], [3.45, 7.982, 18.899], [7.469, 0.142, 16.875], [8.687, 7.562, 19.153], [6.129, 0.143, 19.872], [6.835, 5.901, 24.712], [0.687, 7.752, 18.668], [6.764, 4.16, 19.576], [1.907, 7.649, 22.892], [9.65, 9.404, 24.659], [9.646, 5.908, 24.666], [0.54, 0.337, 15.394], [3.333, 0.4, 18.889], [5.687, 0.651, 24.28], [4.437, 4.158, 22.699], [8.279, 5.904, 23.19], [6.943, 8.058, 17.388], [4.419, 7.39, 20.579], [4.437, 0.651, 22.694], [7.162, 4.153, 22.896], [7.138, 2.095, 19.524], [7.162, 0.652, 22.896], [2.327, 4.424, 18.651], [4.393, 5.911, 24.657], [8.411, 6.075, 21.036], [10.46, 5.096, 17.578], [5.691, 4.153, 24.284], [4.356, 0.833, 20.563], [7.161, 7.653, 22.898], [4.884, 4.221, 20.647], [1.91, 0.651, 22.892], [9.689, 0.653, 22.706], [9.649, 2.402, 24.661], [6.836, 9.403, 24.712], [1.907, 4.155, 22.886], [3.025, 9.4, 23.176], [4.394, 9.404, 24.649], [10.018, 0.769, 20.592], [9.715, 7.112, 17.429], [0.444, 0.651, 24.287], [9.688, 4.155, 22.707], [5.686, 7.652, 24.284], [0.556, 0.298, 18.588], [0.445, 4.152, 24.287], [8.636, 0.536, 19.065], [0.442, 7.65, 24.29], [9.476, 9.155, 16.948], [1.591, 5.898, 24.71], [5.41, 1.973, 18.176], [1.592, 2.405, 24.703], [8.411, 2.08, 21.057], [3.198, 2.706, 20.976], [4.771, 7.41, 17.355], [3.027, 5.902, 23.179], [8.277, 9.403, 23.188], [4.394, 2.403, 24.648], [1.539, 4.131, 20.529], [6.836, 2.402, 24.708], [5.198, 6.058, 18.814], [0.687, 9.378, 20.817], [8.279, 2.402, 23.186], [10.099, 7.536, 20.671], [3.026, 2.404, 23.174], [5.663, 2.39, 20.94], [0.519, 2.472, 20.488], [9.689, 7.65, 22.706], [3.266, 5.665, 21.009], [9.595, 0.862, 17.203], [7.512, 9.33, 19.261], [4.436, 7.651, 22.696], [6.172, 8.88, 14.878], [4.44, 0.779, 17.124], [8.516, 2.649, 18.032], [0.219, 2.632, 16.762], [8.81, 9.893, 14.254], [7.181, 6.055, 19.605], [8.683, 2.02, 15.501], [7.709, 9.072, 15.97], [0.303, 2.409, 13.874], [8.966, 3.974, 16.807], [0.567, 5.834, 20.719], [10.442, 10.03, 13.959], [8.172, 5.56, 17.819], [4.325, 8.402, 13.037], [3.437, 9.398, 21.022], [4.665, 9.433, 17.07], [0.697, 6.564, 15.84], [2.182, 4.023, 15.636], [1.864, 5.213, 17.006], [1.576, 2.206, 15.335], [8.568, 9.362, 21.01], [3.127, 6.505, 16.715], [5.849, 5.866, 21.195], [2.731, 1.364, 16.59], [8.854, 7.252, 15.336], [9.366, 4.307, 14.918], [6.062, 4.776, 15.022], [5.538, 6.185, 15.752]]}, "structure_after_r2SCAN": {"cell_angstrom": [10.5, 10.5, 30.0], "elements": "O O O O Si Si O Si Si Si Si O O Si O O O O Si O O O Si O O O Si Si O Si Si Si Si O O O O Si O O O Si O Si O O O O Si O O O O O O Si Si O Si O O O O O Si O O O O Si O O Hf O O O O O O O O O O O O O O Hf O Hf O Hf O O Hf O O O O O Hf Hf O Hf O O O O O Hf O Hf Hf Hf O Hf O Hf O Hf O O O O O O Hf Hf Hf O Hf O O O Hf Hf Hf O O O O Hf Hf O O Ta O O O Ta O Ta O Ta O V O O O O O O Ta Ta O O O O O O V O", "tags": "1110011010111111010010010010010001010111011110111000001101001110101001011121111211222112221122121211212122222221122212121212111222121121211211121111111111111111111111111111", "positions_angstrom": [[1.418, 4.341, 11.332], [6.778, 7.349, 20.059], [10.602, 5.873, 13.207], [1.158, 9.436, 7.366], [10.282, 9.322, 8.172], [6.673, 5.69, 12.407], [3.267, 1.475, 14.044], [3.871, 9.848, 6.68], [10.673, 6.752, 14.564], [7.702, 5.45, 6.631], [3.654, 0.297, 9.573], [4.278, 6.896, 10.856], [0.947, 6.548, 10.651], [6.232, 8.403, 13.27], [5.422, 0.821, 15.422], [7.429, 3.592, 15.946], [6.388, 6.367, 6.432], [0.68, 10.06, 12.235], [8.786, 3.986, 9.024], [4.925, 8.612, 6.51], [10.258, 4.605, 9.173], [4.45, 1.598, 9.001], [5.206, 7.167, 7.193], [10.042, 1.356, 10.674], [5.641, 7.363, 8.758], [8.546, 9.056, 5.592], [4.09, 6.715, 12.455], [4.771, 2.083, 7.488], [7.656, 3.997, 5.897], [1.092, 5.087, 9.876], [1.164, 9.407, 5.754], [3.706, 4.853, 8.088], [9.131, 0.048, 5.995], [4.856, 4.883, 9.225], [3.899, 6.18, 7.152], [8.348, 3.392, 10.456], [9.299, 10.493, 7.624], [8.62, 1.962, 11.209], [5.123, 3.279, 14.566], [5.098, 5.499, 12.838], [9.624, 7.906, 7.711], [0.645, 0.146, 10.72], [2.586, 6.347, 12.832], [6.015, 0.398, 11.594], [4.739, 10.368, 10.717], [0.422, 7.996, 5.346], [2.163, 0.544, 10.218], [6.706, 5.741, 10.783], [5.425, 6.238, 9.905], [3.931, 3.467, 7.256], [6.352, 2.299, 7.356], [4.395, 0.877, 6.445], [0.125, 0.099, 5.288], [2.744, 9.601, 5.495], [5.543, 1.418, 12.754], [9.596, 2.279, 14.19], [9.46, 7.758, 6.076], [6.624, 9.577, 12.274], [7.792, 2.586, 6.702], [8.871, 6.288, 5.855], [7.382, 4.588, 13.35], [7.299, 1.072, 10.849], [7.167, 7.152, 12.856], [8.246, 1.367, 5.713], [4.863, 1.701, 14.188], [8.867, 2.793, 7.913], [8.74, 2.176, 12.816], [2.251, 5.004, 8.787], [7.91, 5.144, 8.237], [1.26, 5.802, 12.092], [3.472, 9.816, 8.268], [10.564, 9.485, 9.741], [2.364, 8.74, 19.21], [0.816, 8.177, 14.074], [2.142, 8.716, 24.7], [3.908, 7.37, 18.869], [7.883, -0.287, 16.923], [9.121, 6.924, 19.138], [6.623, -0.486, 19.837], [7.384, 5.218, 24.703], [1.11, 7.124, 18.593], [7.216, 3.527, 19.57], [2.456, 6.966, 22.884], [10.199, 8.721, 24.651], [10.196, 5.226, 24.658], [0.994, -0.18, 15.566], [3.759, -0.239, 18.907], [6.237, -0.031, 24.272], [4.986, 3.476, 22.69], [8.828, 5.222, 23.181], [7.32, 7.597, 17.359], [4.912, 6.746, 20.545], [4.986, -0.031, 22.686], [7.712, 3.471, 22.888], [7.647, 1.477, 19.571], [7.711, -0.03, 22.887], [2.685, 3.897, 18.566], [4.942, 5.228, 24.649], [8.908, 5.424, 21.012], [10.811, 4.593, 17.423], [6.24, 3.47, 24.275], [4.867, 0.183, 20.55], [7.71, 6.97, 22.89], [5.411, 3.502, 20.683], [2.459, -0.031, 22.883], [10.238, -0.03, 22.697], [10.198, 1.72, 24.652], [7.385, 8.72, 24.703], [2.457, 3.472, 22.878], [3.574, 8.718, 23.167], [4.943, 8.721, 24.64], [10.546, 0.14, 20.601], [10.054, 6.585, 17.363], [0.994, -0.032, 24.278], [10.238, 3.472, 22.698], [6.236, 6.969, 24.276], [1.007, -0.316, 18.609], [0.994, 3.469, 24.279], [9.116, -0.043, 19.108], [0.992, 6.967, 24.282], [9.811, 8.669, 17.044], [2.14, 5.215, 24.702], [5.743, 1.406, 18.368], [2.141, 1.722, 24.695], [8.958, 1.458, 21.064], [3.74, 2.053, 20.925], [5.188, 6.9, 17.298], [3.577, 5.22, 23.17], [8.826, 8.72, 23.18], [4.944, 1.721, 24.64], [2.062, 3.512, 20.496], [7.385, 1.72, 24.699], [5.726, 5.571, 18.716], [1.202, 8.694, 20.81], [8.828, 1.72, 23.178], [10.566, 6.867, 20.647], [3.576, 1.721, 23.165], [6.221, 1.705, 21.037], [1.074, 1.819, 20.502], [10.239, 6.967, 22.697], [3.776, 4.965, 20.973], [10.024, 0.322, 17.265], [8.017, 8.715, 19.276], [4.986, 6.968, 22.688], [6.613, 8.752, 14.778], [4.809, 0.283, 17.197], [8.915, 2.115, 18.025], [0.57, 2.108, 16.792], [9.217, 9.642, 14.318], [7.633, 5.44, 19.597], [8.982, 1.589, 15.527], [8.063, 8.664, 15.977], [0.546, 1.551, 13.915], [9.321, 3.414, 16.734], [1.072, 5.195, 20.694], [10.814, 9.835, 13.975], [8.52, 5.005, 17.749], [4.64, 8.04, 13.205], [3.977, 8.735, 21.009], [5.021, 8.939, 16.984], [1.068, 6.235, 15.804], [2.434, 3.553, 15.61], [2.231, 4.775, 16.974], [1.93, 1.685, 15.424], [9.097, 8.704, 20.997], [3.571, 5.982, 16.608], [6.315, 5.223, 21.144], [3.112, 0.969, 16.689], [9.218, 6.952, 15.303], [9.865, 3.757, 14.852], [6.438, 4.372, 14.881], [5.998, 5.82, 15.592]]}, "run_times": ["melt and quench of 2 cells with the learned potential PET-MAD, 64 runs (172 atoms): 2,149 to 5,078 s each on 4 vCPUs (AMD EPYC, Intel Xeon).", "r²SCAN relaxation, 128 runs (172 atoms): 144 to 738 s each on 16 vCPUs (AMD EPYC, Intel Xeon).", "HSE06 single point, 4 runs (172 atoms): 580 to 1,245 s each on 16 vCPUs (AMD EPYC, Intel Xeon)."]}